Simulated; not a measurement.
{"material": "amorphous Si₀.₅Ta₀.₅O₁.₉₃N₀.₂₁ on GaN", "family": "amorphous insulators on GaN and silicon carbide", "design": {"channel": "GaN", "host": "Si", "guest": "Ta", "share": 0.5, "nitrogen": 0.1}, "what": "one cell of amorphous Si₀.₅Ta₀.₅O₁.₉₃N₀.₂₁", "formula": "Ta17N7O66Si17", "method": "Quenched from the melt with the learned potential PET-MAD, which also gave the vibrations, and relaxed with its cell in r²SCAN (our DFT code). The gap with vibrations is from one snapshot, so its difference from the gap at rest is noisy. A gap is at Γ. It passes over one filled level for every 20 anions, and up to as many empty ones that are spread over fewer than ten atoms. The optical permittivity is from r²SCAN in VASP.", "check_against_measurements": {"summary": "Barriers for holes were compared with 18 photoemission values from three groups, mostly of simple oxides on GaN. A change of insulator within one group's values was 0.63 eV off, against 1.03 eV for predicting no change, but among the metal oxides alone it was hardly better than predicting no change. Barriers for electrons failed the same check (1.6 eV off, no better than no change), and oxynitrides, the interface's own dipole and the other properties are unchecked.", "properties": {"barrier for holes": {"bar": "missed, with an error in a change of 0.63 eV, where 0.5 was allowed and predicting no change gives 1.03", "least_change_taken_as_resolved": "0.65 eV"}}, "failed": {"barrier for electrons": "an error in a change of 1.63 eV, against a bar of 0.50 and 1.60 for predicting no change"}}, "known_limit": "Against 12 measured cases on GaN and SiC, ten of this method's conduction edges were within about 0.8 eV, as often high as low. MgO's was about 3 eV too low, and that of an oxide of Al and Ti 1.5 eV too high. So a change in the barrier for electrons between insulators was no better than predicting none.", "caveats": ["By our own rule, a cell is partly crystallised if its cations' strongest Bragg peak is over half a perfect crystal's. Glassy ones have 0.15 to 0.4 of it, and some lie between.", "The hybrid's gaps of these glasses can miss those of real films by about 2 eV either way. Silica's is 9.9 eV against a measured 8.9 (Afanas'ev and Stesmans, 2000), and MgO's barriers on GaN are 2.3 eV for holes and 0.1 for electrons, against a measured 1.2 and 2.8 (Supardan and colleagues, 2019)."], "quench_ps": 13.8, "partly_crystallised": false, "density_g_cm3": 4.894, "optical_permittivity_zz": 3.235, "gap_ev": {"r2scan": 3.686, "hse06": 4.733, "dielectric_dependent_pbe0": 6.044, "dielectric_dependent_pbe0_with_vibrations": 5.975}, "cations": {"Si": {"anions_around": 4.0, "median_bond_angstrom": 1.628}, "Ta": {"anions_around": 5.471, "median_bond_angstrom": 1.941}}, "largest_force_left_ev_angstrom": 0.027, "structure_from_learned_potential": {"lattice_angstrom": [[11.735, 0.0, 0.0], [0.0, 11.735, 0.0], [0.0, 0.0, 11.735]], "sites_fractional": [["O", 0.3478, 0.7458, 0.8644], ["O", 0.2301, 0.8806, 0.543], ["O", 0.5267, 0.8708, 0.8731], ["O", 0.3449, 0.0525, 0.5751], ["N", 0.8663, 0.4486, 0.0302], ["O", 0.625, 0.2657, 0.838], ["Si", 0.1262, 0.38, 0.5444], ["Si", 0.4733, 0.7363, 0.5405], ["Ta", 0.3617, 0.1086, 0.2006], ["Si", 0.604, 0.5877, 0.0817], ["Si", 0.2603, 0.9632, 0.6526], ["Si", 0.5073, 0.4809, 0.2783], ["Ta", 0.6551, 0.4497, 0.8387], ["N", 0.2585, 0.4449, 0.5528], ["O", 0.8001, 0.3887, 0.8274], ["O", 0.8009, 0.099, 0.4776], ["Si", 0.95, 0.1224, 0.1943], ["O", 0.3223, 0.4382, 0.0165], ["O", 0.9865, 0.9414, 0.5354], ["Ta", 0.0645, 0.6511, 0.0834], ["O", 0.0461, 0.4477, 0.8532], ["O", 0.5055, 0.5761, 0.1791], ["O", 0.5114, 0.1507, 0.1414], ["Si", 0.8294, 0.3269, 0.1017], ["O", 0.2673, 0.851, 0.3023], ["O", 0.723, 0.5912, 0.1522], ["O", 0.833, 0.0413, 0.2178], ["O", 0.4699, 0.7653, 0.6758], ["N", 0.0557, 0.0497, 0.1217], ["O", 0.2789, 0.5498, 0.8053], ["Ta", 0.648, 0.1131, 0.8256], ["Si", 0.9424, 0.5747, 0.5792], ["O", 0.0023, 0.7021, 0.5613], ["Ta", 0.6586, 0.5202, 0.5244], ["O", 0.7394, 0.5871, 0.8673], ["N", 0.9155, 0.213, 0.0902], ["O", 0.1348, 0.9743, 0.7029], ["O", 0.6093, 0.5006, 0.3685], ["Si", 0.4621, 0.1197, 0.6152], ["O", 0.4145, 0.2418, 0.6491], ["O", 0.7938, 0.8298, 0.0941], ["N", 0.4777, 0.4628, 0.5597], ["O", 0.9416, 0.612, 0.1903], ["Ta", 0.6408, 0.861, 0.9886], ["O", 0.7591, 0.8556, 0.8786], ["O", 0.1069, 0.7977, 0.1329], ["O", 0.3834, 0.4849, 0.3448], ["O", 0.5919, 0.7137, 0.0236], ["Si", 0.3357, 0.4465, 0.8834], ["O", 0.648, 0.4955, 0.6841], ["O", 0.1734, 0.6617, 0.9615], ["Si", 0.4268, 0.8277, 0.7905], ["O", 0.5939, 0.6716, 0.5211], ["O", 0.5909, 0.4861, 0.9902], ["Ta", 0.3802, 0.3945, 0.6645], ["N", 0.9849, 0.1391, 0.3354], ["O", 0.6971, 0.2786, 0.0878], ["O", 0.3476, 0.9339, 0.7526], ["O", 0.3148, 0.2565, 0.1655], ["O", 0.121, 0.3061, 0.0064], ["O", 0.5526, 0.1325, 0.5126], ["Si", 0.2315, 0.6763, 0.8405], ["O", 0.2905, 0.9967, 0.116], ["O", 0.4535, 0.8537, 0.4691], ["O", 0.1204, 0.2951, 0.2426], ["O", 0.5251, 0.3577, 0.2206], ["O", 0.922, 0.5662, 0.7136], ["Ta", 0.7462, 0.9085, 0.2154], ["Ta", 0.1012, 0.3039, 0.8229], ["Ta", 0.0545, 0.8323, 0.6464], ["Ta", 0.1484, 0.9401, 0.2021], ["O", 0.1359, 0.2744, 0.4557], ["O", 0.0263, 0.4749, 0.5267], ["Si", 0.1212, 0.1965, 0.3422], ["Ta", 0.2008, 0.3692, 0.1204], ["O", 0.7013, 0.3419, 0.5109], ["Si", 0.5984, 0.25, 0.1781], ["O", 0.1452, 0.5212, 0.1426], ["Si", 0.8432, 0.5223, 0.1557], ["O", 0.9581, 0.2317, 0.8573], ["O", 0.5321, 0.0677, 0.7218], ["O", 0.9394, 0.9935, 0.915], ["Si", 0.3651, 0.5162, 0.4786], ["O", 0.663, 0.202, 0.295], ["O", 0.1505, 0.1421, 0.8833], ["Ta", 0.6846, 0.2005, 0.4504], ["O", 0.1525, 0.738, 0.7433], ["N", 0.2198, 0.0831, 0.3219], ["O", 0.7841, 0.0469, 0.7655], ["O", 0.6029, 0.9191, 0.1487], ["O", 0.103, 0.311, 0.6625], ["O", 0.4372, 0.0331, 0.3278], ["O", 0.2735, 0.3408, 0.8145], ["Ta", 0.919, 0.9908, 0.4049], ["O", 0.9288, 0.8578, 0.7389], ["O", 0.8286, 0.3995, 0.2268], ["O", 0.4596, 0.4397, 0.8129], ["Ta", 0.0177, 0.1253, 0.9666], ["Ta", 0.8929, 0.5245, 0.8734], ["Si", 0.8542, 0.9381, 0.8236], ["O", 0.8164, 0.562, 0.5171], ["O", 0.642, 0.0394, 0.9616], ["O", 0.3682, 0.6533, 0.4997], ["O", 0.0295, 0.9154, 0.3135], ["O", 0.9556, 0.649, 0.9641], ["O", 0.7957, 0.8793, 0.3678], ["Ta", 0.3278, 0.9433, 0.4082]]}, "structure_after_r2scan": {"lattice_angstrom": [[11.603, 0.054, 0.071], [0.054, 11.488, 0.071], [0.071, 0.071, 11.984]], "sites_fractional": [["O", 0.342, 0.7513, 0.8685], ["O", 0.2252, 0.8818, 0.5479], ["O", 0.5288, 0.872, 0.8653], ["O", 0.3397, 0.0602, 0.5721], ["N", 0.8698, 0.4559, 0.0303], ["O", 0.6267, 0.2626, 0.8284], ["Si", 0.1246, 0.3749, 0.5497], ["Si", 0.4696, 0.7383, 0.5469], ["Ta", 0.3664, 0.1065, 0.2041], ["Si", 0.5962, 0.5883, 0.0822], ["Si", 0.257, 0.97, 0.6517], ["Si", 0.5068, 0.4836, 0.2839], ["Ta", 0.653, 0.4512, 0.8398], ["N", 0.2554, 0.4449, 0.5547], ["O", 0.8007, 0.3882, 0.8391], ["O", 0.795, 0.0902, 0.4747], ["Si", 0.952, 0.1207, 0.1944], ["O", 0.3227, 0.4432, 0.0171], ["O", 0.9855, 0.9396, 0.5285], ["Ta", 0.0606, 0.6514, 0.0751], ["O", 0.0465, 0.4501, 0.8523], ["O", 0.4994, 0.5767, 0.1818], ["O", 0.5172, 0.1498, 0.1457], ["Si", 0.8331, 0.3298, 0.0998], ["O", 0.2681, 0.8479, 0.3112], ["O", 0.7163, 0.5946, 0.1507], ["O", 0.8363, 0.0343, 0.2166], ["O", 0.4604, 0.7556, 0.6811], ["N", 0.0611, 0.0468, 0.1251], ["O", 0.2872, 0.5482, 0.7989], ["Ta", 0.6452, 0.1077, 0.8177], ["Si", 0.9403, 0.5749, 0.5819], ["O", 0.0053, 0.7008, 0.5603], ["Ta", 0.6581, 0.5202, 0.5276], ["O", 0.7346, 0.5927, 0.8624], ["N", 0.9187, 0.2119, 0.0907], ["O", 0.1294, 0.9835, 0.6999], ["O", 0.6066, 0.5073, 0.3729], ["Si", 0.4591, 0.1266, 0.6107], ["O", 0.4084, 0.2455, 0.6583], ["O", 0.7963, 0.828, 0.0843], ["N", 0.4757, 0.4664, 0.5653], ["O", 0.9364, 0.623, 0.1844], ["Ta", 0.6406, 0.8624, 0.9846], ["O", 0.7608, 0.8535, 0.8763], ["O", 0.1158, 0.7956, 0.1242], ["O", 0.3819, 0.483, 0.3511], ["O", 0.5815, 0.7155, 0.0224], ["Si", 0.3396, 0.4445, 0.8868], ["O", 0.6529, 0.488, 0.6841], ["O", 0.1688, 0.6501, 0.9524], ["Si", 0.4243, 0.829, 0.7905], ["O", 0.5933, 0.6753, 0.5269], ["O", 0.5887, 0.4865, 0.9913], ["Ta", 0.3748, 0.4029, 0.6699], ["N", 0.9843, 0.1364, 0.3327], ["O", 0.6985, 0.2833, 0.0877], ["O", 0.3467, 0.9385, 0.7478], ["O", 0.3177, 0.2564, 0.163], ["O", 0.1222, 0.3056, 0.0078], ["O", 0.5405, 0.149, 0.5028], ["Si", 0.2312, 0.675, 0.8363], ["O", 0.2984, 0.9909, 0.1236], ["O", 0.4522, 0.8623, 0.4832], ["O", 0.1225, 0.2981, 0.246], ["O", 0.5272, 0.3579, 0.2283], ["O", 0.9185, 0.5679, 0.714], ["Ta", 0.7489, 0.8987, 0.2095], ["Ta", 0.1019, 0.3019, 0.8272], ["Ta", 0.0585, 0.8334, 0.6402], ["Ta", 0.1537, 0.9303, 0.2039], ["O", 0.131, 0.2707, 0.4596], ["O", 0.0206, 0.4684, 0.5334], ["Si", 0.1198, 0.1976, 0.3447], ["Ta", 0.2007, 0.3689, 0.1196], ["O", 0.7057, 0.3436, 0.5067], ["Si", 0.6034, 0.2511, 0.181], ["O", 0.141, 0.5228, 0.141], ["Si", 0.8406, 0.5281, 0.1528], ["O", 0.9603, 0.228, 0.8647], ["O", 0.5379, 0.0649, 0.7051], ["O", 0.9446, 0.9854, 0.9171], ["Si", 0.3624, 0.5173, 0.4811], ["O", 0.6719, 0.2021, 0.2931], ["O", 0.1562, 0.1366, 0.8885], ["Ta", 0.684, 0.2013, 0.4464], ["O", 0.1555, 0.7372, 0.7387], ["N", 0.2253, 0.0861, 0.3262], ["O", 0.7901, 0.0489, 0.7675], ["O", 0.6058, 0.9179, 0.1441], ["O", 0.1089, 0.3058, 0.6688], ["O", 0.4419, 0.0242, 0.3262], ["O", 0.2751, 0.3373, 0.8246], ["Ta", 0.9152, 0.9844, 0.4001], ["O", 0.9323, 0.8587, 0.7351], ["O", 0.8307, 0.4025, 0.2224], ["O", 0.464, 0.4368, 0.8166], ["Ta", 0.0233, 0.117, 0.9713], ["Ta", 0.8909, 0.5301, 0.8724], ["Si", 0.8597, 0.9362, 0.8237], ["O", 0.8155, 0.5676, 0.5191], ["O", 0.6358, 0.0395, 0.9566], ["O", 0.3654, 0.6572, 0.4991], ["O", 0.0335, 0.9083, 0.3112], ["O", 0.95, 0.658, 0.9586], ["O", 0.7991, 0.868, 0.3599], ["Ta", 0.326, 0.9473, 0.4115]]}, "run_times": ["r²SCAN and HSE06 on the channel's crystal in our DFT code (4 atoms): 11 s on 16 vCPUs (Intel Xeon).", "melt, quench and vibrations of the glass with PET-MAD, 6 runs (107 atoms): 2,102 to 2,209 s each on 4 vCPUs (AMD EPYC).", "r²SCAN relaxation of the glass in our DFT code, 6 runs (107 atoms): 176 to 230 s each on 16 vCPUs (AMD EPYC, Intel Xeon).", "levels of the glass in our DFT code, once with HSE06 and twice with dielectric-dependent PBE0, 6 runs (107 atoms): 232 to 495 s each on 16 vCPUs (AMD EPYC, Intel Xeon).", "melt and quench of the insulator on the channel with PET-MAD, 10 runs (290 atoms): 1,155 to 1,581 s each on 16 vCPUs (AMD EPYC).", "r²SCAN relaxation of the stack in our DFT code, 10 runs (380 atoms): 465 to 951 s each on 16 vCPUs (AMD EPYC, Intel Xeon)."]}